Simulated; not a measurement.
{"property": "adsorption energy", "adsorbate": "C6H6", "adsorbate_name": "benzene", "adsorbate_formula": "C6H6", "surface": "bare α-MoO₃(010)", "series": ["Adsorption of substituted benzenes on bare α-MoO₃(010), changing the substituent", "Adsorption of aromatic rings on bare α-MoO₃(010), changing the ring", "Adsorption of C6H6 on bare oxides, changing the oxide"], "definition": "The energy of the slab with one adsorbate, less those of the relaxed clean slab and the free adsorbate, so that a negative one means binding. It has no zero-point, thermal or spin–orbit term.", "method": "Plane-wave PAW DFT, with a dipole correction and Gaussian smearing of 0.01 eV, extrapolated to none. r²SCAN+rVV10 relaxed the slabs at a cutoff of 570 eV with a shifted 2×2 mesh. rev-vdW-DF2, RPBE-D3, HSE06-D3 and ωB97M-V are self-consistent single points on those structures, at 510 eV (570 for ωB97M-V). D3 is the dftd3 library's, with zero damping for RPBE and Becke–Johnson damping for HSE06. The free adsorbate is in a box, at Γ, relaxed from a conformer that the learned potential OrbMol chose. The DFT code's cutoffs are the middle of a smooth edge, and its single points have its search for lower electronic states. The slab's runs have no spin, and that with the adsorbate was tested for a magnetic state.", "slab": "The slab was cut from the bulk crystal, with one double layer of octahedra, of which the lower Mo and two in three of their O are held. Its cell has 54 O and 18 Mo, and one adsorbate on one side, which is 0.77 per nm².", "search": "The learned potential PET-MAD with D3 and another learned potential proposed poses from 240 starts and 64 further moves. DFT took a few steps in 10 trials, and went on to relax 4. The search was for the whole molecule, and didn't look for its reactions, whose products may lie much lower. Starts were put in contact, so a barrier may lie between the gas and a structure here.", "known_errors": "Against 25 measured energies of small molecules on bare MgO, TiO₂ and ZnO, r²SCAN+rVV10 passed our check. It missed them by 0.12 eV on average (20% of their mean), always binding too strongly, and changes between like cases by 0.08 eV (23%). The other methods' errors in the energies were 9% in rev-vdW-DF2, 17% in RPBE-D3, 24% in HSE06-D3 and 19% in ωB97M-V. In 76 adsorptions of molecules on silicon and, less often, its oxide and nitride, mostly weak ones, the mean differences from our values corrected to CCSD(T) were 8% (0.05 eV) for r²SCAN+rVV10, 10% for rev-vdW-DF2, 12% for ωB97M-V, 15% for RPBE-D3 and 17% for HSE06-D3. In 70 random cases, two searches that were at least as thorough as this one differed by over 0.05 eV in five (by up to 1.2 eV, or about 50%), and in a sixth only one of them found a minimum with the molecule whole. So a lower structure is missed in a few per cent or more. In 25 cases, 1.3 to 2 times the area moved the energy by 0.02 eV on average (1%), and 0.19 at most. In 27 cases on nine crystalline faces, a slab half as thick again moved it by 0.01 eV on average (1%) and 0.08 at most, but on rutile TiO₂(110) the thickness moved it by up to 0.3 eV (12%).", "notes": ["The face's indices are those of the setting Pbnm. The slab is one sheet, which is too thin for a step that removes Mo."], "adsorption_energy_eV": {"r²SCAN+rVV10": -0.31, "rev-vdW-DF2": -0.27, "RPBE-D3": -0.32, "HSE06-D3": -0.36, "ωB97M-V": -0.3}, "agreement": "The 5 functionals agree on the sign. They span 0.09 eV, or 29% of r²SCAN+rVV10's value.", "in_r²SCAN+rVV10": {"geometry": {"about": "A bond here is a distance within 0.4 Å of the sum of two covalent radii, or 0.3 Å with H.", "binding": "No atom of it is within bonding distance of the surface, and it has no ordinary hydrogen bond.", "pair_that_comes_nearest_to_a_bond_ang": {"adsorbate C to surface O": 3.1}, "height_of_its_lowest_C_over_the_outermost_O_ang": 2.37, "largest_move_in_the_slab_but_for_H_ang": {"O": 0.04}, "shortest_distance_to_its_periodic_images_ang": 6.09}, "parts_of_the_energy_eV": {"straining_the_slab": 0.01, "straining_the_adsorbate": 0.0, "between_its_periodic_images_without_the_slab": 0.0, "joining_the_two_in_those_shapes": -0.32}, "rVV10's_term_within_the_whole_eV": -0.23, "bader_charges_e": {"net_on_the_adsorbate's_atoms": 0.07}, "dipole_of_the_free_adsorbate_debye": 0.0, "shift_of_the_vacuum_level_on_adsorption_eV": -0.16, "structure": {"about": "In Å, from the slab's nearest atom, with z along the outward normal.", "cell_ang": [[11.036, 0.0, 0.0], [0.0, 11.71, 0.0], [0.0, 0.0, 27.0]], "adsorbate": ["C 0.73 4.46 2.96", "C -0.66 4.46 2.98", "C -1.36 3.30 2.69", "C -0.68 2.13 2.39", "C 0.71 2.12 2.38", "C 1.42 3.28 2.66", "H 1.28 5.36 3.18", "H -1.19 5.38 3.21", "H -2.45 3.31 2.71", "H -1.23 1.22 2.18", "H 1.25 1.20 2.15", "H 2.50 3.28 2.64"], "nearest_atoms_of_the_slab": ["O 0.00 0.00 0.00", "O 3.69 3.94 0.01", "O -3.68 3.94 0.01", "O 0.00 3.98 -0.01", "O 3.67 0.05 0.01", "O -3.67 0.05 0.01", "Mo 0.00 0.20 -1.66", "O 0.00 7.85 0.00", "O 0.00 1.94 -1.85", "Mo 3.68 4.11 -1.65"]}}, "orbital_levels_from_the_vacuum_eV": {"about": "A thin slab's edges differ from a thick crystal's, and may be those of either face. An empty level within 1.2 eV of the vacuum is left out.", "r²SCAN+rVV10": {"clean_slab_over_the_whole_zone": {"highest_filled": -8.9, "lowest_empty": -6.58}, "free_adsorbate": {"highest_filled": -6.51}, "clean_slab_on_the_mesh": {"highest_filled": -9.01, "lowest_empty": -6.4}, "with_the_adsorbate_on_the_mesh": {"highest_filled": -6.68, "lowest_empty": -6.24, "shares_of_those_on_the_adsorbate": [0.97, 0.0]}}, "HSE06": {"clean_slab_over_the_whole_zone": {"highest_filled": -9.62, "lowest_empty": -6.35}, "free_adsorbate": {"highest_filled": -6.95}, "clean_slab_on_the_mesh": {"highest_filled": -9.74, "lowest_empty": -6.15}, "with_the_adsorbate_on_the_mesh": {"highest_filled": -7.08, "lowest_empty": -6.05, "shares_of_those_on_the_adsorbate": [0.97, 0.0]}}}, "runs_below": "They are those on the slab with its adsorbate, and any that ran out of memory. The references' had like inputs, and are left out with their warnings. The first steps were stopped after six on purpose, which the DFT code can call a failure.", "run_times": ["relaxations with a learned potential, and not DFT (84 atoms): 31 s on one shared H100.", "search for poses with the learned potential PET-MAD-S 1.6.0 and D3 (84 atoms): 1,494 s on 16 vCPUs (AMD EPYC).", "r²SCAN+rVV10 first steps from several poses in the DFT code, 3 runs (84 atoms): 255 to 1,624 s each on 8 vCPUs (AMD EPYC, Intel Xeon).", "r²SCAN+rVV10 relaxation, 4 runs (84 atoms): 140 to 1,356 s each on 8 vCPUs (AMD EPYC, Intel Xeon).", "r²SCAN+rVV10 single point, 2 runs (84 atoms): 978 to 1,230 s each on 8 vCPUs (AMD EPYC, Intel Xeon).", "rev-vdW-DF2 and RPBE single points (84 atoms): 88 s on 8 vCPUs (AMD EPYC).", "HSE06 single point (84 atoms): 1,849 s on 8 vCPUs (Intel Xeon).", "run in the DFT code that needed more memory: 2,877 s on 8 vCPUs (Intel Xeon).", "ωB97M-V single point (84 atoms): 3,383 s on 16 vCPUs (Intel Xeon)."]}